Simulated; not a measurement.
{"material": "amorphous SiO₂/largely crystalline HfO₂ with an oxide layer of 50% La and 50% Pa", "family": "dipole layers between amorphous silica and largely crystalline hafnia", "design": {"dopant": "La", "codopant": "Pa", "share": 50}, "added_cations_1e14_per_cm2": {"La": 3.63, "Pa": 3.63}, "method": "Learned potentials made this structure. NEP89 quenched the two films, and PET-MAD relaxed them, and then, with every mass set to 25 u, melted the middle of the stack at 5000 K, held it at 3200 K for 4.5 ps, cooled it to 1400 K in 9 ps and then to 100 K, and relaxed it. r²SCAN at 500 eV (PAW, Γ point, dipole correction) then relaxed it for up to 12 steps, towards 0.12 eV/Å. Atoms tagged 0 stayed where the potentials put them, and those tagged 2 moved as one body. The undoped stacks' and crystalline oxides' values were calculated beforehand in the DFT code, with the same PAW files. A threshold shift is the vacuum step of a blank, which is the same stack with a layer of HfO₂, less this stack's.", "check_against_measurements": "This method missed its check: for six elements, differences between mean shifts were 0.32 V off, where 0.25 was allowed and predicting no change gives 0.44. That supports a large change's direction, and not its size. The other quantities are unchecked. No measured shift was compared for Pa.", "limits": "There is no silicon channel, gate metal or fixed charge, and the layer was put at the interface by hand. The potentials have no explicit long-range electrostatics. PET-MAD's energies favour large dipoles more than r²SCAN's do, so it probably exaggerates differences between layers. The slab's free faces can set its gap. The melt's height is fixed by an assumed volume for each oxide, which the added thickness mostly repeats.", "note": "This is one small glass. Its step scatters from glass to glass by 0.6 to 1.2 V, depending on the layer, so only the mean of many is a prediction. A state's shares are as the DFT code divides it among the atoms, and another division would give other shares.", "zero_of_the_shifts": "The blank only adds HfO₂ to HfO₂, which should shift nothing, yet its vacuum step lies 0.26 ± 0.05 V from that of the stack with no layer, for an unknown cause. So the zero of these shifts is unsure by about that much, and those from the blank were mostly more negative than the measured ones.", "threshold_shift_of_all_cells_V": {"mean": -0.387, "standard_error": 0.07, "cells": 128, "mean_from_the_stack_with_no_layer": -0.122}, "r2SCAN": {"vacuum_step_hafnia_less_silica_eV": -2.06, "slab_gap_eV": 2.896, "highest_filled_state_shares": {"O": 0.95, "Si": 0.03, "Hf": 0.0, "La": 0.02, "Pa": 0.0}, "lowest_empty_state_shares": {"O": 0.13, "Si": 0.0, "Hf": 0.0, "La": 0.0, "Pa": 0.86}, "threshold_shift_V": 0.784, "largest_force_left_eV_per_angstrom": 0.196, "dopants": {"La": {"effective_coordination_number": 5.27, "oxygen_bond_angstrom": 2.418, "share_of_its_oxygens_on_Si": 0.5, "share_of_its_oxygens_on_Hf": 0.44}, "Pa": {"effective_coordination_number": 5.74, "oxygen_bond_angstrom": 2.18, "share_of_its_oxygens_on_Si": 0.35, "share_of_its_oxygens_on_Hf": 0.55}}, "Si_O_Si_bridges": 43, "oxygens_on_one_Si": 11, "O_O_bonds": 0}, "structure_from_the_learned_potentials": {"cell_angstrom": [10.5, 10.5, 30.0], "elements": "O O O O O O Si O Si Si Si O O O O O Si Si Si O O O O O O Si Si Si O O O Si O O O O Si O O O O Si O O O O Si Si O O Si Si O O Si O O O O O Si Si Si Si O O O Si O O O Si O O Hf O O Hf Hf Hf O O O Hf O O O O Hf O O O Hf O O Hf O O O O Hf O Hf O O Hf O O O O O O Hf Hf Hf O Hf Hf O O O Hf Hf O Hf O O O Hf O Hf O O O O O O O O Hf Hf O O Hf O O La Pa La O O O La O Pa La Pa O O O Pa O O O O O O O", "tags": "010001100100101110101101100111011110100001101111011100001100000110101010222211121121122122122121222111221222211122111111122211121211212121222211111111111111111111111111", "positions_angstrom": [[2.609, 7.785, 8.434], [6.106, 5.514, 11.939], [5.663, 5.964, 8.65], [4.306, 8.141, 6.485], [8.296, 1.01, 6.322], [6.908, 8.014, 12.19], [9.289, 4.218, 11.786], [8.242, 5.737, 7.646], [5.286, 4.387, 8.584], [7.552, 7.093, 16.03], [10.488, 8.053, 6.599], [6.395, 3.799, 7.575], [2.884, 3.931, 12.672], [2.153, 3.563, 5.865], [5.306, 3.796, 10.067], [1.475, 9.958, 9.147], [1.824, 4.906, 11.88], [8.825, 5.439, 6.159], [1.299, 8.362, 9.174], [3.838, 4.085, 7.922], [4.832, 1.114, 10.386], [0.348, 4.729, 12.439], [0.274, 1.742, 6.155], [7.772, 3.71, 11.073], [2.448, 6.353, 12.309], [6.728, 1.001, 6.652], [0.624, 3.317, 6.4], [4.979, 1.405, 11.957], [7.623, 6.859, 9.984], [10.34, 0.413, 11.031], [6.477, 1.127, 8.28], [5.777, 0.206, 9.41], [3.383, 5.237, 16.75], [6.872, 9.983, 10.376], [5.668, 2.803, 12.382], [6.797, 8.0, 7.669], [0.847, 3.532, 9.542], [1.538, 8.068, 6.081], [9.853, 0.628, 8.35], [2.889, 5.972, 6.41], [6.051, 10.086, 6.228], [2.103, 7.918, 12.044], [1.359, 1.997, 9.637], [4.785, 4.361, 5.505], [1.426, 2.241, 14.261], [1.909, 4.551, 10.28], [2.856, 2.683, 13.7], [0.45, 0.641, 9.582], [9.567, 6.902, 5.861], [9.977, 3.721, 10.345], [7.02, 9.634, 11.968], [7.37, 6.564, 11.57], [9.976, 4.324, 5.83], [4.895, 9.647, 8.55], [7.15, 6.618, 8.463], [6.222, 2.207, 5.668], [0.326, 7.358, 16.826], [8.188, 10.235, 12.822], [7.487, 4.775, 5.396], [0.604, 3.731, 7.954], [3.409, 4.463, 6.388], [5.507, 8.925, 7.231], [6.265, 3.812, 5.954], [6.256, 3.969, 11.364], [3.524, 8.718, 11.863], [0.049, 7.833, 8.251], [5.951, 6.837, 16.356], [2.859, 7.511, 6.85], [8.699, 5.8, 12.071], [9.984, 9.557, 6.25], [5.653, 0.009, 12.563], [9.77, 0.587, 6.743], [8.792, 3.618, 22.59], [1.799, 8.869, 22.597], [7.043, 10.283, 23.075], [3.543, 1.223, 24.604], [0.082, 4.518, 20.925], [3.342, 0.91, 19.274], [8.83, 3.633, 20.477], [5.294, 2.37, 24.178], [1.38, 7.106, 19.289], [4.258, 7.981, 14.75], [3.548, 8.914, 24.555], [10.314, 5.95, 18.22], [3.495, 10.09, 20.988], [1.796, 6.147, 22.787], [7.045, 6.474, 24.599], [6.247, 8.049, 18.619], [7.044, 5.032, 23.074], [1.795, 3.619, 22.592], [6.323, 3.895, 15.916], [5.298, 3.616, 22.591], [3.544, 10.282, 23.078], [9.203, 1.818, 20.047], [8.794, 8.867, 22.593], [5.237, 3.876, 20.309], [0.046, 6.473, 24.601], [5.293, 0.895, 22.789], [7.045, 1.224, 24.6], [2.453, 10.351, 15.572], [7.224, 6.256, 19.189], [1.614, 8.705, 13.408], [8.794, 2.37, 24.175], [3.546, 3.665, 24.549], [1.493, 2.045, 19.36], [1.797, 7.618, 24.179], [1.795, 0.897, 22.789], [0.044, 1.225, 24.602], [3.546, 6.472, 24.6], [5.235, 5.481, 19.036], [4.72, 10.044, 18.805], [1.811, 9.954, 18.887], [0.045, 10.284, 23.078], [3.545, 5.032, 23.073], [8.603, 8.805, 20.464], [6.133, 2.814, 18.881], [1.943, 3.696, 20.468], [3.274, 6.261, 18.516], [3.48, 4.938, 20.908], [1.774, 4.729, 18.736], [7.893, 6.212, 14.756], [5.295, 7.619, 24.175], [1.795, 2.37, 24.177], [0.044, 8.915, 24.553], [5.393, 8.858, 20.409], [0.039, 9.73, 20.878], [9.036, 9.734, 18.635], [8.794, 0.894, 22.787], [1.989, 8.612, 20.45], [5.293, 8.867, 22.59], [8.657, 10.476, 16.653], [7.024, 10.057, 20.929], [5.295, 6.144, 22.785], [3.738, 2.465, 20.475], [7.042, 8.916, 24.55], [8.319, 6.54, 17.355], [7.045, 3.667, 24.551], [8.059, 1.767, 15.911], [0.042, 3.666, 24.548], [0.044, 5.034, 23.074], [8.795, 7.619, 24.178], [8.796, 6.146, 22.787], [5.05, 0.05, 15.418], [10.492, 0.61, 19.198], [8.708, 4.665, 18.833], [6.957, 7.471, 20.824], [1.925, 3.22, 16.683], [5.923, 2.089, 16.804], [10.049, 0.87, 13.169], [9.104, 3.148, 13.093], [3.782, 3.105, 14.955], [3.545, 1.401, 12.8], [4.736, 5.424, 14.927], [6.734, 0.247, 17.462], [3.726, 9.647, 13.801], [8.743, 4.112, 15.177], [1.248, 9.066, 16.429], [3.785, 1.896, 17.583], [9.176, 7.059, 19.679], [10.053, 9.765, 15.328], [5.305, 8.969, 16.894], [10.495, 4.55, 16.702], [7.567, 8.739, 16.019], [3.269, 7.977, 17.353], [1.153, 7.916, 10.727], [7.064, 4.694, 20.893], [10.493, 0.881, 17.246], [3.746, 7.63, 20.165]]}, "structure_after_r2SCAN": {"cell_angstrom": [10.5, 10.5, 30.0], "elements": "O O O O O O Si O Si Si Si O O O O O Si Si Si O O O O O O Si Si Si O O O Si O O O O Si O O O O Si O O O O Si Si O O Si Si O O Si O O O O O Si Si Si Si O O O Si O O O Si O O Hf O O Hf Hf Hf O O O Hf O O O O Hf O O O Hf O O Hf O O O O Hf O Hf O O Hf O O O O O O Hf Hf Hf O Hf Hf O O O Hf Hf O Hf O O O Hf O Hf O O O O O O O O Hf Hf O O Hf O O La Pa La O O O La O Pa La Pa O O O Pa O O O O O O O", "tags": "010001100100101110101101100111011110100001101111011100001100000110101010222211121121122122122121222111221222211122111111122211121211212121222211111111111111111111111111", "positions_angstrom": [[2.609, 7.785, 8.434], [6.036, 5.45, 11.861], [5.663, 5.964, 8.65], [4.306, 8.141, 6.485], [8.296, 1.01, 6.322], [6.811, 7.952, 12.152], [9.274, 4.217, 11.775], [8.242, 5.737, 7.646], [5.286, 4.387, 8.584], [7.037, 6.89, 15.752], [10.488, 8.053, 6.599], [6.395, 3.799, 7.575], [2.855, 3.872, 12.709], [2.153, 3.563, 5.865], [5.289, 3.73, 10.035], [1.452, 9.9, 9.256], [1.822, 4.822, 11.84], [8.825, 5.439, 6.159], [1.286, 8.308, 9.188], [3.838, 4.085, 7.922], [4.812, 1.104, 10.316], [0.345, 4.749, 12.407], [0.274, 1.742, 6.155], [7.761, 3.682, 11.052], [2.537, 6.234, 12.229], [6.728, 1.001, 6.652], [0.624, 3.317, 6.4], [4.944, 1.344, 11.881], [7.63, 6.812, 9.991], [10.252, 0.359, 11.026], [6.477, 1.127, 8.28], [5.786, 0.196, 9.384], [2.889, 4.986, 16.417], [6.86, 9.973, 10.375], [5.658, 2.72, 12.336], [6.797, 8.0, 7.669], [0.826, 3.484, 9.53], [1.538, 8.068, 6.081], [9.853, 0.628, 8.35], [2.889, 5.972, 6.41], [6.051, 10.086, 6.228], [1.977, 7.737, 12.015], [1.318, 1.948, 9.661], [4.785, 4.361, 5.505], [1.375, 2.051, 14.086], [1.937, 4.45, 10.263], [2.81, 2.524, 13.592], [0.412, 0.597, 9.596], [9.567, 6.902, 5.861], [9.967, 3.717, 10.341], [6.913, 9.561, 11.953], [7.308, 6.504, 11.563], [9.976, 4.324, 5.83], [4.895, 9.647, 8.55], [7.15, 6.618, 8.463], [6.222, 2.207, 5.668], [0.027, 6.815, 16.342], [8.014, 10.179, 12.878], [7.487, 4.775, 5.396], [0.604, 3.731, 7.954], [3.409, 4.463, 6.388], [5.507, 8.925, 7.231], [6.265, 3.812, 5.954], [6.238, 3.911, 11.317], [3.265, 8.718, 11.789], [0.049, 7.833, 8.251], [5.563, 6.604, 16.511], [2.859, 7.511, 6.85], [8.641, 5.767, 12.122], [9.984, 9.557, 6.25], [5.514, -0.089, 12.495], [9.77, 0.587, 6.743], [8.176, 3.329, 22.22], [1.183, 8.58, 22.227], [6.427, 9.994, 22.706], [2.927, 0.934, 24.234], [-0.529, 4.262, 20.524], [2.786, 0.647, 18.944], [8.211, 3.369, 20.1], [4.678, 2.081, 23.808], [0.797, 6.899, 18.896], [4.203, 7.95, 14.574], [2.932, 8.625, 24.185], [9.803, 5.682, 17.916], [2.878, 9.831, 20.626], [1.18, 5.858, 22.418], [6.429, 6.185, 24.23], [6.128, 8.091, 18.417], [6.428, 4.744, 22.704], [1.179, 3.33, 22.223], [5.949, 3.837, 15.932], [4.681, 3.327, 22.221], [2.928, 9.993, 22.709], [8.727, 1.563, 19.77], [8.178, 8.578, 22.224], [4.655, 3.62, 19.996], [-0.57, 6.184, 24.232], [4.677, 0.607, 22.42], [6.429, 0.935, 24.23], [2.148, 10.011, 15.41], [6.64, 6.019, 18.742], [1.457, 8.325, 13.461], [8.177, 2.082, 23.805], [2.93, 3.376, 24.179], [0.983, 1.805, 18.932], [1.181, 7.329, 23.81], [1.179, 0.608, 22.419], [-0.572, 0.936, 24.232], [2.93, 6.183, 24.23], [4.655, 5.253, 18.734], [4.18, 9.732, 18.492], [1.25, 9.724, 18.479], [-0.572, 9.995, 22.708], [2.929, 4.744, 22.704], [7.969, 8.571, 19.99], [5.589, 2.539, 18.637], [1.348, 3.416, 20.123], [2.731, 5.995, 18.202], [2.865, 4.673, 20.558], [1.254, 4.497, 18.421], [6.975, 5.983, 14.446], [4.679, 7.33, 23.806], [1.179, 2.081, 23.808], [-0.572, 8.626, 24.183], [4.844, 8.531, 20.121], [-0.571, 9.454, 20.478], [8.562, 9.505, 18.177], [8.178, 0.605, 22.417], [1.365, 8.403, 20.061], [4.677, 8.578, 22.221], [8.173, 10.334, 16.259], [6.416, 9.799, 20.601], [4.679, 5.856, 22.415], [3.143, 2.2, 20.159], [6.426, 8.627, 24.18], [8.017, 6.286, 16.876], [6.429, 3.378, 24.182], [7.439, 1.598, 15.48], [-0.574, 3.377, 24.179], [-0.572, 4.745, 22.705], [8.179, 7.33, 23.809], [8.179, 5.857, 22.418], [4.688, -0.018, 15.208], [9.942, 0.404, 18.761], [8.082, 4.433, 18.458], [6.321, 7.108, 20.493], [1.457, 2.99, 16.442], [5.414, 1.943, 16.499], [9.858, 0.887, 13.109], [9.088, 3.139, 13.068], [3.775, 2.811, 14.839], [3.46, 1.329, 12.612], [4.46, 5.302, 14.729], [6.276, 0.075, 17.167], [3.524, 9.63, 13.664], [8.214, 3.956, 15.086], [0.954, 8.486, 15.885], [3.316, 1.636, 17.302], [8.577, 6.804, 19.306], [9.727, 9.517, 15.183], [4.931, 8.813, 16.707], [9.981, 4.186, 16.498], [7.051, 8.52, 15.663], [2.865, 7.673, 16.998], [1.049, 7.732, 10.696], [6.468, 4.425, 20.55], [9.716, 1.023, 16.916], [3.159, 7.394, 19.786]]}, "run_times": ["melt and quench of 2 cells with the learned potential PET-MAD, 64 runs (168 atoms): 1,933 to 6,230 s each on 4 vCPUs (AMD EPYC, Intel Xeon).", "r²SCAN relaxation, 128 runs (168 atoms): 371 to 2,107 s each on 16 vCPUs (AMD EPYC, Intel Xeon).", "HSE06 single point, 4 runs (168 atoms): 621 to 896 s each on 16 vCPUs (AMD EPYC, Intel Xeon)."]}